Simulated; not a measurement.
{"material": "amorphous Ba₀.₆La₀.₄O₁.₂ on InGaAs₂", "family": "amorphous insulators on silicon, germanium and other cubic channels", "design": {"channel": "InGaAs2", "host": "Ba", "guest": "La", "share": 0.4, "nitrogen": 0}, "what": "one cell of amorphous Ba₀.₆La₀.₄O₁.₂", "formula": "Ba24La16O48", "method": "Quenched from the melt with the learned potential PET-MAD, which also gave the vibrations, and relaxed with its cell in r²SCAN (our DFT code). The gap with vibrations is from one snapshot, so its difference from the gap at rest is noisy. A gap is at Γ. It passes over one filled level for every 20 anions, and up to as many empty ones that are spread over fewer than ten atoms. The optical permittivity is from r²SCAN in VASP.", "check_against_measurements": {"summary": "This method failed its check, against internal photoemission from one group on 12 channels and photoemission from seven groups on silicon. Between channels, a change in the insulator's conduction edge over the channel's valence edge was 0.68 eV off (root mean square), where 0.5 was allowed and predicting no change gives 0.70. A change of insulator was 0.69 eV off for electrons, against 0.64, and 0.87 for holes, against 0.92. Without silica, both were about twice as far off as predicting no change. Against internal photoemission, the conduction edges of insulators other than silica lay 0.5 eV too low on silicon, on average, and 0.5 eV too high on germanium. Barriers for holes were 0.7 eV too high on average, and Al₂O₃'s and HfO₂'s on silicon 0.9 to 2.3 eV too high. Nine of the alloy channels weren't compared, SiGe among them. The channel's gap, which the barrier for electrons subtracts, is unchecked, as are the density, the permittivity and the bonds.", "properties": {}}, "caveats": ["By our own rule, a cell is partly crystallised if its cations' strongest Bragg peak is over half a perfect crystal's. Glassy ones have 0.15 to 0.4 of it, and some lie between.", "The hybrid's gaps of these glasses can miss those of real films by about 2 eV either way. Silica's is 9.9 eV against a measured 8.9 (Afanas'ev and Stesmans, 2000)."], "quench_ps": 13.8, "partly_crystallised": false, "density_g_cm3": 5.038, "optical_permittivity_zz": 3.498, "gap_ev": {"r2scan": 2.768, "hse06": 3.636, "dielectric_dependent_pbe0": 4.643, "dielectric_dependent_pbe0_with_vibrations": 4.518}, "cations": {"Ba": {"anions_around": 4.75, "median_bond_angstrom": 2.637}, "La": {"anions_around": 5.125, "median_bond_angstrom": 2.379}}, "largest_force_left_ev_angstrom": 0.042, "structure_from_learned_potential": {"lattice_angstrom": [[12.782, 0.0, 0.0], [0.0, 12.782, 0.0], [0.0, 0.0, 12.782]], "sites_fractional": [["La", 0.927, 0.2541, 0.1041], ["Ba", 0.2356, 0.1043, 0.0067], ["La", 0.9956, 0.9532, 0.2504], ["O", 0.6561, 0.944, 0.1827], ["Ba", 0.9381, 0.431, 0.5719], ["La", 0.673, 0.0185, 0.7138], ["O", 0.0465, 0.2638, 0.5421], ["O", 0.0029, 0.7061, 0.8379], ["Ba", 0.7855, 0.7888, 0.1289], ["La", 0.7101, 0.4724, 0.0972], ["Ba", 0.4622, 0.9021, 0.2168], ["Ba", 0.9179, 0.0881, 0.5297], ["O", 0.5463, 0.1451, 0.6078], ["O", 0.5833, 0.6026, 0.0863], ["La", 0.4155, 0.5392, 0.7329], ["Ba", 0.3217, 0.8636, 0.9098], ["O", 0.824, 0.6028, 0.045], ["Ba", 0.3837, 0.6017, 0.026], ["O", 0.4054, 0.9739, 0.0442], ["O", 0.07, 0.578, 0.5581], ["O", 0.5242, 0.4117, 0.7868], ["O", 0.9085, 0.3966, 0.374], ["Ba", 0.1505, 0.3787, 0.9863], ["La", 0.0605, 0.7901, 0.9825], ["O", 0.5541, 0.3342, 0.0462], ["La", 0.7327, 0.3669, 0.358], ["Ba", 0.0551, 0.2758, 0.3452], ["O", 0.5774, 0.7359, 0.3828], ["O", 0.4948, 0.6611, 0.614], ["La", 0.6963, 0.2462, 0.972], ["O", 0.2847, 0.4747, 0.6338], ["Ba", 0.0062, 0.7391, 0.4498], ["Ba", 0.5912, 0.9909, 0.9735], ["O", 0.2683, 0.748, 0.4258], ["Ba", 0.6525, 0.6664, 0.9004], ["O", 0.8327, 0.7341, 0.5409], ["O", 0.8219, 0.366, 0.9733], ["Ba", 0.8571, 0.7911, 0.7252], ["O", 0.0687, 0.4387, 0.7945], ["O", 0.7526, 0.298, 0.1841], ["O", 0.3194, 0.4661, 0.8885], ["O", 0.4928, 0.4283, 0.2871], ["La", 0.2226, 0.7378, 0.233], ["Ba", 0.1787, 0.315, 0.6954], ["O", 0.9371, 0.1337, 0.2542], ["O", 0.4189, 0.9648, 0.4052], ["O", 0.0504, 0.191, 0.9887], ["O", 0.5976, 0.9104, 0.5763], ["La", 0.4175, 0.3173, 0.9089], ["O", 0.3248, 0.2834, 0.0697], ["Ba", 0.3766, 0.0726, 0.6925], ["Ba", 0.9456, 0.0386, 0.9111], ["O", 0.3982, 0.6994, 0.2128], ["O", 0.0215, 0.9542, 0.4391], ["O", 0.1111, 0.619, 0.2996], ["O", 0.9422, 0.8968, 0.0697], ["O", 0.7293, 0.4052, 0.5322], ["O", 0.3012, 0.2018, 0.8321], ["Ba", 0.6877, 0.6014, 0.5669], ["Ba", 0.7371, 0.8503, 0.4176], ["O", 0.8488, 0.0109, 0.7058], ["O", 0.7226, 0.5225, 0.2724], ["La", 0.4366, 0.7918, 0.4858], ["Ba", 0.8996, 0.5223, 0.8701], ["Ba", 0.9477, 0.5426, 0.2327], ["Ba", 0.2185, 0.9417, 0.4529], ["O", 0.7879, 0.1127, 0.0412], ["Ba", 0.1456, 0.606, 0.7342], ["O", 0.1689, 0.91, 0.2571], ["O", 0.4457, 0.6929, 0.854], ["O", 0.0371, 0.3838, 0.1542], ["La", 0.5424, 0.6024, 0.2683], ["O", 0.2192, 0.7231, 0.0404], ["La", 0.561, 0.0687, 0.4512], ["O", 0.1338, 0.9362, 0.9165], ["O", 0.4847, 0.9747, 0.808], ["La", 0.4624, 0.2859, 0.1969], ["O", 0.3573, 0.8726, 0.6415], ["Ba", 0.2308, 0.5484, 0.4534], ["O", 0.8943, 0.8048, 0.2857], ["Ba", 0.636, 0.3054, 0.6763], ["O", 0.6758, 0.8568, 0.8284], ["O", 0.6491, 0.1597, 0.8267], ["La", 0.7356, 0.1006, 0.2309], ["O", 0.5717, 0.1704, 0.2926], ["O", 0.759, 0.6055, 0.7533], ["La", 0.5109, 0.8159, 0.7238], ["O", 0.7434, 0.0617, 0.4158]]}, "structure_after_r2scan": {"lattice_angstrom": [[12.807, -0.267, -0.473], [-0.267, 12.7, 0.421], [-0.473, 0.421, 12.775]], "sites_fractional": [["La", 0.8973, 0.2493, 0.089], ["Ba", 0.2217, 0.0812, 0.0421], ["La", 0.0071, 0.9663, 0.2495], ["O", 0.6609, 0.9374, 0.1756], ["Ba", 0.9427, 0.419, 0.5817], ["La", 0.6932, 0.9895, 0.7219], ["O", 0.0441, 0.255, 0.5416], ["O", 0.0339, 0.6911, 0.8647], ["Ba", 0.7902, 0.7877, 0.1396], ["La", 0.7, 0.4723, 0.0843], ["Ba", 0.4623, 0.934, 0.1946], ["Ba", 0.932, 0.0802, 0.5282], ["O", 0.4568, 0.154, 0.5498], ["O", 0.5702, 0.6017, 0.0765], ["La", 0.4241, 0.5253, 0.7376], ["Ba", 0.3077, 0.8767, 0.8913], ["O", 0.8142, 0.6084, 0.0349], ["Ba", 0.3735, 0.6076, 0.016], ["O", 0.4081, 0.0001, 0.0082], ["O", 0.0699, 0.5785, 0.571], ["O", 0.5213, 0.3703, 0.7865], ["O", 0.9211, 0.4086, 0.3749], ["Ba", 0.1367, 0.3589, 0.9925], ["La", 0.0701, 0.7871, 0.0085], ["O", 0.5621, 0.3165, 0.0247], ["La", 0.7402, 0.3835, 0.3615], ["Ba", 0.0457, 0.2768, 0.3414], ["O", 0.6159, 0.6992, 0.3973], ["O", 0.4925, 0.6467, 0.6097], ["La", 0.6706, 0.2703, 0.8945], ["O", 0.2883, 0.4665, 0.6386], ["Ba", 0.0116, 0.7488, 0.4553], ["Ba", 0.615, 0.9969, 0.9776], ["O", 0.2677, 0.7509, 0.4463], ["Ba", 0.6532, 0.712, 0.8972], ["O", 0.8478, 0.7516, 0.5564], ["O", 0.7974, 0.3765, 0.9694], ["Ba", 0.8961, 0.7988, 0.7395], ["O", 0.0563, 0.421, 0.7989], ["O", 0.7228, 0.2871, 0.2073], ["O", 0.313, 0.4659, 0.8888], ["O", 0.5474, 0.4125, 0.3001], ["La", 0.2371, 0.7628, 0.2469], ["Ba", 0.1726, 0.3023, 0.701], ["O", 0.9201, 0.1331, 0.2521], ["O", 0.4284, 0.9248, 0.3909], ["O", 0.0353, 0.1815, 0.0136], ["O", 0.5905, 0.9025, 0.5812], ["La", 0.3945, 0.3091, 0.9244], ["O", 0.3353, 0.2769, 0.0923], ["Ba", 0.4128, 0.0917, 0.7366], ["Ba", 0.9306, 0.0268, 0.9155], ["O", 0.4102, 0.6931, 0.273], ["O", 0.0529, 0.9625, 0.435], ["O", 0.1038, 0.6544, 0.2869], ["O", 0.9501, 0.8905, 0.083], ["O", 0.7331, 0.4099, 0.5415], ["O", 0.2832, 0.1938, 0.8422], ["Ba", 0.6985, 0.6092, 0.584], ["Ba", 0.7421, 0.8577, 0.4252], ["O", 0.8685, 0.0049, 0.6996], ["O", 0.7414, 0.536, 0.2531], ["La", 0.4537, 0.7499, 0.4446], ["Ba", 0.8967, 0.5314, 0.8774], ["Ba", 0.9502, 0.5456, 0.2173], ["Ba", 0.2489, 0.954, 0.4765], ["O", 0.764, 0.1414, 0.9964], ["Ba", 0.1559, 0.5882, 0.7562], ["O", 0.1838, 0.9364, 0.2199], ["O", 0.4156, 0.6871, 0.8312], ["O", 0.0177, 0.3842, 0.1409], ["La", 0.5633, 0.5941, 0.2631], ["O", 0.2454, 0.746, 0.0569], ["La", 0.544, 0.0516, 0.4552], ["O", 0.1227, 0.9348, 0.9268], ["O", 0.5306, 0.9205, 0.8075], ["La", 0.499, 0.2773, 0.1922], ["O", 0.3206, 0.9225, 0.6716], ["Ba", 0.2129, 0.5539, 0.4649], ["O", 0.8888, 0.8342, 0.3031], ["Ba", 0.5725, 0.3067, 0.611], ["O", 0.7532, 0.8899, 0.876], ["O", 0.6297, 0.1535, 0.7588], ["La", 0.7279, 0.1, 0.2455], ["O", 0.5412, 0.1147, 0.2685], ["O", 0.7581, 0.6408, 0.7723], ["La", 0.4564, 0.8145, 0.6898], ["O", 0.7304, 0.0762, 0.4258]]}, "run_times": ["r²SCAN and HSE06 on the channel's crystal in our DFT code (8 atoms): 279 s on 16 vCPUs (AMD EPYC).", "melt, quench and vibrations of the glass with PET-MAD, 6 runs (88 atoms): 822 to 1,468 s each on 4 vCPUs (AMD EPYC, Intel Xeon).", "r²SCAN relaxation of the glass in our DFT code, 6 runs (88 atoms): 167 to 626 s each on 16 vCPUs (AMD EPYC, Intel Xeon).", "levels of the glass in our DFT code, once with HSE06 and twice with dielectric-dependent PBE0, 6 runs (88 atoms): 311 to 459 s each on 16 vCPUs (AMD EPYC, Intel Xeon).", "melt and quench of the insulator on the channel with PET-MAD, 10 runs (221 atoms): 669 to 2,112 s each on 16 vCPUs (AMD EPYC, Intel Xeon).", "r²SCAN relaxation of the stack in our DFT code, 10 runs (221 atoms): 348 to 689 s each on 16 vCPUs (AMD EPYC, Intel Xeon)."]}